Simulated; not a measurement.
{"material": "amorphous Ta₇₀C₃₀", "nominal_atomic_percent": {"C": 30, "Ta": 70}, "how_its_cells_were_made": "The learned potential PET-MAD-S 1.6 cooled 6 melts of about 100 atoms (starting temperature 4500 K) at 120 to 370 K/ps, with its pressure corrected to DFT's, to 45% of their starting temperature, and then to 300 K in a few ps. VASP, in r²SCAN at one k-point, without spin, then relaxed each glass's atoms and volume at 0 K. So fast a quench leaves more disorder than a real glass has, and the composition may really crystallise or unmix.", "cell": "Number 3 of 6. One cell's values scatter about the glass's.", "atoms_in_the_cell": {"C": 30, "Ta": 70}, "structure": {"method": "A learned potential's quench, relaxed in r²SCAN by VASP.", "cubic_cell_side_angstrom": 11.342, "positions_angstrom": {"C": [[4.58, 0.31, 7.44], [3.68, 2.44, 1.82], [9.23, 7.62, 0.1], [5.69, 9.54, 5.43], [5.72, 5.53, 0.31], [3.24, 5.83, 6.13], [9.66, 4.85, 0.9], [7.46, 8.79, 8.88], [0.12, 10.14, 10.38], [6.16, 9.11, 2.28], [0.23, 10.17, 2.03], [0.3, 3.13, 2.41], [9.71, 2.16, 6.17], [1.88, 2.98, 5.71], [4.73, 3.51, 8.51], [1.5, 6.95, 0.01], [7.67, 1.08, 9.53], [5.44, 7.09, 4.05], [1.3, 9.81, 5.81], [2.99, 7.18, 8.88], [11.05, 5.13, 8.52], [2.03, 5.59, 2.65], [9.55, 7.62, 4.01], [6.89, 1.05, 4.01], [4.46, 4.26, 3.74], [7.61, 3.5, 2.99], [8.05, 4.96, 8.49], [7.29, 6.29, 5.82], [0.28, 6.64, 5.83], [3.15, 9.64, 2.19]], "Ta": [[10.75, 7.08, 7.78], [8.26, 3.12, 9.66], [5.61, 2.55, 2.87], [9.65, 4.18, 2.95], [9.44, 5.66, 10.24], [1.87, 0.85, 5.25], [7.13, 7.43, 10.77], [3.98, 6.52, 10.87], [10.17, 11.14, 0.69], [9.77, 0.49, 9.56], [10.17, 2.71, 0.62], [1.35, 5.93, 9.53], [11.23, 8.32, 0.83], [5.27, 0.92, 5.46], [4.67, 9.32, 0.52], [4.57, 9.04, 3.68], [6.16, 11.17, 2.42], [0.11, 3.32, 9.59], [1.91, 8.68, 10.0], [5.23, 3.31, 11.1], [6.7, 4.23, 6.9], [3.98, 4.76, 1.67], [4.95, 8.13, 8.92], [3.83, 10.69, 9.21], [11.25, 1.59, 7.5], [1.9, 10.56, 0.78], [9.36, 5.88, 5.24], [5.68, 1.63, 8.84], [7.92, 6.99, 7.76], [2.62, 7.53, 1.71], [6.23, 5.26, 9.49], [7.46, 4.38, 1.03], [2.94, 1.8, 7.63], [9.62, 4.07, 7.38], [7.79, 10.83, 5.12], [0.64, 10.22, 7.84], [0.68, 5.14, 1.05], [6.5, 5.17, 4.03], [8.71, 1.32, 2.78], [10.7, 8.63, 5.56], [4.41, 0.81, 0.19], [9.12, 6.76, 2.05], [3.8, 5.39, 8.09], [3.43, 0.46, 2.92], [10.48, 0.15, 5.27], [1.16, 4.84, 6.63], [1.81, 2.27, 0.83], [0.36, 0.9, 2.82], [9.69, 8.87, 9.85], [3.53, 6.2, 4.09], [4.04, 3.72, 5.7], [7.98, 9.26, 1.19], [6.22, 10.06, 7.35], [0.38, 6.74, 3.66], [5.92, 7.01, 1.96], [2.82, 3.57, 9.96], [8.0, 2.71, 4.99], [2.15, 7.68, 6.9], [3.52, 10.05, 6.2], [6.97, 10.43, 10.08], [9.85, 9.64, 3.17], [7.36, 1.4, 0.3], [7.4, 8.13, 4.42], [11.13, 2.95, 4.83], [2.28, 3.39, 3.41], [8.21, 1.25, 7.41], [5.27, 7.12, 6.21], [1.51, 9.49, 3.67], [9.06, 9.88, 7.45], [1.36, 0.69, 9.86]]}}, "density": {"method": "The volume that VASP's r²SCAN gave after the learned potential's quench.", "known_error": "Against 31 measured amorphous metals it was 3% high on average, and its root-mean-square error in a change was 9%.", "g_per_cm3": 14.8}, "resistivity": {"method": "Calculated by the Kubo–Greenwood formula, in r²SCAN without spin, by our plane-wave PAW DFT code, at 500 eV on a shifted 3×3×3 mesh. The formula's delta function is broadened to a half-width of 0.1 eV at 1/e of its height. The conductivity is averaged over the axes. The structure is VASP's relaxed one, with no thermal motion, so the temperature enters only by the Fermi function. Spin–orbit coupling, localisation beyond the cell, and a real sample's impurities, voids and surfaces are left out.", "known_error": "It narrowly missed our bar on 93 measured amorphous metals with under 40% of Mn, Fe and Co. It was about 10% low on average, and the root-mean-square error of the logarithm was 26% (32% among films), against 53% for one constant. By a split made afterwards, the 71 that are based on transition metals give 21% against 28%, with 83% of clearly different pairs in the right order, where our bar is 85%. All ten that measure over 300 µΩ cm came out at 0.4 to 0.7 of that. Only one of the 93 held nitrogen, and none was a boride or phosphide of an early transition metal.", "at_300_k_microohm_cm": 194.0, "at_other_broadenings_microohm_cm": {"0.05 eV": 210.0, "0.2 eV": 197.0, "0.4 eV": 192.0}, "notes_on_the_results": {"cautions": ["Among the checked alloys that were calculated at 100 to 200 µΩ cm, one constant did as well as this method (22%), so a small difference from another such alloy may not be real."]}}, "density_of_states": {"method": "Our sums over the same levels, in r²SCAN without spin, by our plane-wave PAW DFT code, each broadened by exp(−x²/s²) with s = 0.15 eV, and counting both spins.", "known_error": "It wasn't checked against measurements. A measured Sommerfeld coefficient is larger than the bare one, by the electrons' coupling to vibrations and spins.", "at_the_fermi_level_per_ev_and_atom": 0.47}, "run_times": ["r²SCAN ground state and Kubo–Greenwood sums in our DFT code (100 atoms): 204 s on 16 vCPUs (AMD EPYC)."]}